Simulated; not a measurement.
{"formula": "Mn3GeS7", "space_group": "P1", "property": "relaxed structure and formation energy", "method": {"name": "r²SCAN+rVV10", "program": "dft", "known_error": "On layered crystals in our tests, it missed measured formation enthalpies by 0.08 eV per atom and volumes by 1.9% on average. Its competing phases and elements may have used any of our builds. Put on one zero, their energies agreed within 0.13 meV per atom in nine of ten, but about one magnetic run in fifty ended in another state."}, "notes": ["A learned potential took the relaxation's first steps, and DFT finished it. No distortion of lower symmetry was looked for, except any that an order of spins or orbitals brings, so the crystal may be unstable against one.", "The hull is built from a list of measured and predicted phases of these elements, in the same method. Most of those were relaxed by a learned potential and then loosely by DFT, which in a few left the potential's cell as it was.", "In our tests the cohesive energies of 22 transition metals missed by 0.4 eV per atom on average, and a compound carries its elements' errors in proportion.", "A label such as Mn1 counts that element's sites, in the structure's order.", "Our list of phases has no other structure of this formula, so none was compared.", "Its gap is called direct or indirect in the zone of the magnetic cell, which is twice as large as the crystal's primitive cell and folds its bands.", "Without a U, the gap in r²SCAN+rVV10 of a compound with moments on an open d shell can be several times too narrow.", "r²SCAN+rVV10 can choose the wrong magnetic order, or give one to a crystal that really has none."], "structure": {"cell": {"a": 5.893, "b": 6.864, "c": 6.509, "alpha": 106.5, "beta": 114.46, "gamma": 91.04}, "sites": [["Mn", "1a", 0, 0, 0], ["Mn", "1a", 0.0326, 0.5088, 0.0072], ["Mn", "1a", 0.5422, 0.7339, 0.9796], ["Ge", "1a", 0.5296, 0.2664, 0.9538], ["S", "1a", 0.0935, 0.1922, 0.7883], ["S", "1a", 0.1045, 0.7062, 0.7965], ["S", "1a", 0.4721, 0.5678, 0.2245], ["S", "1a", 0.5545, 0.9328, 0.7528], ["S", "1a", 0.6017, 0.4218, 0.7224], ["S", "1a", 0.978, 0.8195, 0.2439], ["S", "1a", 0.9555, 0.316, 0.2356]], "relaxed_in": "r²SCAN+rVV10", "before_relaxation": {"source": "a calculated one from the Alexandria database", "space_group": "P1", "cell": {"a": 5.988, "b": 6.86, "c": 6.978, "alpha": 104.69, "beta": 115.21, "gamma": 91.81}, "sites": [["Mn", "1a", 0, 0, 0], ["Mn", "1a", 0.0459, 0.5042, 0.0171], ["Mn", "1a", 0.5442, 0.7297, 0.9989], ["Ge", "1a", 0.5399, 0.2727, 0.9964], ["S", "1a", 0.0853, 0.1992, 0.8074], ["S", "1a", 0.1124, 0.7161, 0.8197], ["S", "1a", 0.4763, 0.5747, 0.2323], ["S", "1a", 0.5862, 0.9363, 0.7996], ["S", "1a", 0.6066, 0.4383, 0.7735], ["S", "1a", 0.9812, 0.814, 0.2266], ["S", "1a", 0.9901, 0.304, 0.2291]]}}, "values": {"formation_energy_eV_per_atom": -0.642, "energy_above_hull_meV_per_atom": 109, "cohesive_energy_eV_per_atom": 3.91, "band_gap_eV": 0.49, "gap_is_direct": false, "least_direct_gap_eV": 0.63, "density_g_per_cm3": 3.38, "volume_Å3_per_atom": 20.64, "magnetic_order": "antiferromagnetic", "kind_of_order_is_decided_in_this_method": true, "net_moment_μB_per_formula_unit": 0.0, "dimensions_of_bonding": 2, "is_polar": true, "nearest_neighbours_Å": {"Ge–S": 2.24, "Mn–S": 2.3}, "neighbours": {"Mn1 and Mn3": "5 S at 2.30 to 2.45 Å [MnS₅ square pyramid]", "Mn2": "6 S at 2.33 to 2.41 Å [MnS₆ octahedron, angles 85 to 97°]", "Ge": "5 S at 2.24 to 2.44 Å [GeS₅ square pyramid]", "S1, S3, S4, S5 and S7": "1 Ge at 2.24 to 2.44 Å and 2 Mn at 2.30 to 2.45 Å", "S2 and S6": "3 Mn at 2.31 to 2.37 Å"}, "shortest_distances_of_other_pairs_Å": {"Mn–Ge": 3.16, "Mn–Mn": 3.16}, "lowest_mixture_of_other_formulas": [{"formula": "MnS2", "space_group": "P-3m1", "share_of_atoms": 0.545, "formation_energy_eV_per_atom": -0.8, "structure_is_by_analogy": true}, {"formula": "Mn2GeS4", "space_group": "Pnma", "share_of_atoms": 0.318, "formation_energy_eV_per_atom": -0.819}, {"formula": "GeS2", "space_group": "I-42d", "share_of_atoms": 0.136, "formation_energy_eV_per_atom": -0.399, "structure_is_from": "the Materials Project"}], "energy_above_that_mixture_meV_per_atom": 109}, "notes_on_the_results": {"notes": ["Through their 5 S, Mn1 and Mn3 each share edges with 3 Mn and 1 Ge, and corners with 1 Mn (Mn–S–Mn 107°) and 1 Ge. Through its 6 S, Mn2 shares edges with 4 Mn and 2 Ge. Through its 5 S, Ge shares edges with 4 Mn, and corners with 2 Mn.", "The strongest bonds, judged by their lengths, form layers, and the shortest contact between those is S–S at 3.45 Å.", "The formation energy is relative to antiferromagnetic δ-Mn (lower in r²SCAN+rVV10 than its usual form), diamond Ge and orthorhombic S₈."]}, "run_times": {"relaxation_and_ground_state": ["The learned potential PET-OMat, first guess at the structure, which DFT may not use (11 atoms): 10 s on 4 vCPUs (Intel Xeon).", "r²SCAN+rVV10 single point, 46 runs (spin-polarised): from 9 s (11 atoms, 100 k-points, light settings) to 30 s (22 atoms, 108 k-points, light settings) on 16 vCPUs (AMD EPYC), summing to 11 min.", "r²SCAN+rVV10 relaxation, 8 runs (spin-polarised): from 15 s (11 atoms, 100 k-points, 2 steps) to 96 s (22 atoms, 60 k-points, 9 steps) on 16 vCPUs (AMD EPYC), summing to 5.7 min.", "r²SCAN+rVV10 single point with band energies, 2 runs (22 atoms, 96 k-points, spin-polarised): 45 s (bands at 44 k-points) and 62 s (bands at 133 k-points) on 16 vCPUs (AMD EPYC).", "Together these used 5.0 vCPU-hours."]}}